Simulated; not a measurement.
{"formula": "FeP4O12", "space_group": "P-1", "property": "electric field gradients and quadrupole couplings", "method": {"name": "r²SCAN+U (U = 2.5 eV on Fe)", "program": "dft", "known_error": "In our tests on 74 crystals, none a known magnet or with a U, 83 quadrupole couplings lay typically 10% from the measured ones, but small ones can be far off, and in four salts with nearly degenerate d orbitals Fe's Mössbauer splittings were mostly 1.6 to 3 times too large."}, "notes": ["The gradients are for atoms at rest. Vzz is the tensor's principal value of largest size. A coupling is the size of eQVzz/h, for the isotope's tabulated quadrupole moment Q (Stone, IAEA, INDC(NDS)-0833, 2021). A site's number counts its element's sites in the structure's order.", "The gradients are those of the magnetic state, whose order, uneven filling of the orbitals or slight distortion can give a site a gradient or an asymmetry that the structure's symmetry forbids. Where it makes a site's atoms differ, the largest is given. An NQR line leaves out the hyperfine field of that order, which would split it.", "The remaining notes are on the crystal's structure and ground state.", "In our tests on oxides, the gap in r²SCAN with a U missed measured ones by 0.5 eV on average, and was about as often too wide as too narrow.", "r²SCAN+U can choose the wrong magnetic order, or give one to a crystal that really has none."], "values": {"sites": {"Fe1": {"Vzz_1e21_V_per_m2": -2.54, "asymmetry": 0.49}, "Fe2": {"Vzz_1e21_V_per_m2": 2.34, "asymmetry": 0.11}, "P1": {"Vzz_1e21_V_per_m2": -7.75, "asymmetry": 0.39}, "P2": {"Vzz_1e21_V_per_m2": -6.54, "asymmetry": 0.42}, "P3": {"Vzz_1e21_V_per_m2": -6.28, "asymmetry": 0.36}, "P4": {"Vzz_1e21_V_per_m2": -6.5, "asymmetry": 0.46}, "O1": {"Vzz_1e21_V_per_m2": 9.48, "asymmetry": 0.44, "Vzz_axis": "at 16° to its shortest bond (to P)", "isotope": "17O", "quadrupole_coupling_size_MHz": 5.87, "highest_NQR_line_MHz": 1.7}, "O2": {"Vzz_1e21_V_per_m2": 8.73, "asymmetry": 0.18, "Vzz_axis": "towards a neighbouring P", "isotope": "17O", "quadrupole_coupling_size_MHz": 5.4, "highest_NQR_line_MHz": 1.61}, "O3": {"Vzz_1e21_V_per_m2": 14.4, "asymmetry": 0.23, "Vzz_axis": "at 19° to its shortest bond (to P)", "isotope": "17O", "quadrupole_coupling_size_MHz": 8.92, "highest_NQR_line_MHz": 2.65}, "O4": {"Vzz_1e21_V_per_m2": 9.38, "asymmetry": 0.2, "Vzz_axis": "towards a neighbouring P", "isotope": "17O", "quadrupole_coupling_size_MHz": 5.8, "highest_NQR_line_MHz": 1.73}, "O5": {"Vzz_1e21_V_per_m2": 9.11, "asymmetry": 0.18, "Vzz_axis": "towards a neighbouring P", "isotope": "17O", "quadrupole_coupling_size_MHz": 5.64, "highest_NQR_line_MHz": 1.68}, "O6": {"Vzz_1e21_V_per_m2": -10.9, "asymmetry": 0.59, "Vzz_axis": "at 89° to its shortest bond (to P)", "isotope": "17O", "quadrupole_coupling_size_MHz": 6.76, "highest_NQR_line_MHz": 1.91}, "O7": {"Vzz_1e21_V_per_m2": 9.41, "asymmetry": 0.27, "Vzz_axis": "towards a neighbouring P", "isotope": "17O", "quadrupole_coupling_size_MHz": 5.83, "highest_NQR_line_MHz": 1.72}, "O8": {"Vzz_1e21_V_per_m2": 9.42, "asymmetry": 0.32, "Vzz_axis": "towards a neighbouring P", "isotope": "17O", "quadrupole_coupling_size_MHz": 5.83, "highest_NQR_line_MHz": 1.71}, "O9": {"Vzz_1e21_V_per_m2": 12.8, "asymmetry": 0.61, "Vzz_axis": "at 28° to its shortest bond (to P)", "isotope": "17O", "quadrupole_coupling_size_MHz": 7.94, "highest_NQR_line_MHz": 2.24}, "O10": {"Vzz_1e21_V_per_m2": 13.7, "asymmetry": 0.38, "Vzz_axis": "at 23° to its shortest bond (to P)", "isotope": "17O", "quadrupole_coupling_size_MHz": 8.51, "highest_NQR_line_MHz": 2.48}, "O11": {"Vzz_1e21_V_per_m2": 14.0, "asymmetry": 0.43, "Vzz_axis": "at 22° to its shortest bond (to P)", "isotope": "17O", "quadrupole_coupling_size_MHz": 8.66, "highest_NQR_line_MHz": 2.51}, "O12": {"Vzz_1e21_V_per_m2": -11.3, "asymmetry": 0.76, "Vzz_axis": "at 89° to its shortest bond (to P)", "isotope": "17O", "quadrupole_coupling_size_MHz": 6.97, "highest_NQR_line_MHz": 1.92}}}, "structure": {"cell": {"a": 5.013, "b": 9.378, "c": 10.524, "alpha": 72.22, "beta": 86.03, "gamma": 84.28}, "sites": [["Fe", "1a", 0, 0, 0], ["Fe", "1g", 0, 0.5, 0.5], ["P", "2i", 0.1507, 0.2652, 0.1065], ["P", "2i", 0.2571, 0.626, 0.7155], ["P", "2i", 0.4686, 0.728, 0.4493], ["P", "2i", 0.4709, 0.9779, 0.1992], ["O", "2i", 0.0623, 0.2064, 0.0007], ["O", "2i", 0.0766, 0.5313, 0.6749], ["O", "2i", 0.0997, 0.7311, 0.7918], ["O", "2i", 0.234, 0.0239, 0.8304], ["O", "2i", 0.2352, 0.3087, 0.5442], ["O", "2i", 0.2762, 0.4115, 0.0581], ["O", "2i", 0.3077, 0.6205, 0.4144], ["O", "2i", 0.3102, 0.9199, 0.1141], ["O", "2i", 0.3499, 0.7565, 0.585], ["O", "2i", 0.3532, 0.1418, 0.2009], ["O", "2i", 0.412, 0.8936, 0.3529], ["O", "2i", 0.4973, 0.5362, 0.7876]], "relaxed_in": "r²SCAN+U (U = 2.5 eV on Fe)", "starting_structure": "a calculated one from the Materials Project"}, "ground_state": {"method": "r²SCAN+U", "program": "dft", "energy_above_hull_meV_per_atom": 87, "magnetic_order": "ferrimagnetic"}, "notes_on_the_results": {"notes": ["By Löwdin's projections, O10's p orbital along the axis of Vzz holds 1.48 electrons, and the two across it 1.81 each on average; O11's p orbital along the axis of Vzz holds 1.48 electrons, and the two across it 1.81 each on average; O3's p orbital along the axis of Vzz holds 1.48 electrons, and the two across it 1.81 each on average. These counts move charge from anions to cations, so they compare only between sites with like neighbours, and to about 0.03 electron. In our tests such counts followed large changes of a gradient, but not always those of about 10%.", "The remaining notes are on the crystal's structure and ground state.", "The crystal's relaxation began in space group C2/m with 34 atoms in the primitive cell, and didn't keep that symmetry."]}, "run_times": {"this_property": ["r²SCAN+U single point with electric field gradients (34 atoms, 96 k-points, spin-polarised): 56 s on 16 vCPUs (AMD EPYC).", "r²SCAN+U single point (34 atoms, 96 k-points, spin-polarised): 1.7 min on 16 vCPUs (Intel Xeon).", "Together these used 42 vCPU-minutes."]}}